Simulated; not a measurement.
{"property": "how strain changes a hop's barrier", "host": "wurtzite AlN", "formula": "AlN", "defect": "an interstitial Si", "symbol": "Si_i", "method": "Plane-wave PAW DFT, in a supercell of 160 sites with one k-point away from Γ, Gaussian smearing of 0.01 eV and no symmetry, at 0 K and without vibrations, dispersion or spin–orbit coupling. The starts are the lowest form and the highest saddle of the lowest path for long-range travel that a search with elastic bands had found in r²SCAN, without strain and with an older build. r²SCAN relaxed the atoms to 0.005 eV/Å without strain, and to 0.01 at each strain of the series. The saddle, to twice those forces, came from a minimum-mode search that tested its curvature and order once but not its ends, and was mostly followed by relaxations across that mode and our own Newton steps along it. HSE06 and PBEsol each moved the atoms again, without strain. Each method has its own lattice and elastic constants, and its cutoff's middle is 570 eV in r²SCAN, 510 eV in HSE06 and 510 eV in PBEsol. Each relaxed cell was searched for lower electronic states. A strained one starts from the unstrained structure and magnetic order, so another form may come lower under strain. Dipoles come from the stress less the perfect supercell's, averaged over the defect's own symmetry.", "known_error": "This kind missed its check against measurements. The main methods missed five measured migration volumes, all small, by 93% of their mean size on average. Only one was in a host with a gap, germanium, where r²SCAN has the right sign but over twice the size. No saddle's anisotropy was checked. A migration volume can depend on the supercell's size, mostly in oxides and Ge. In r²SCAN a larger supercell changed 13 of 77 migration volumes by over 10% and 0.5 Å³, with a median of 19% among those. Ten of them were among the 32 in oxides, and two among the five in Ge.", "definitions": "Strain and stress are positive in tension. The conventional cell's a lies along x and its b in the plane of x and y, and tensors are listed as xx, yy, zz, yz, xz and xy. The elastic dipole is minus the formation energy's slope in the strain, with the atoms' chemical potentials fixed. The relaxation volume is that energy's slope in the pressure, where 1 Å³ is 6.24 meV/GPa. It's the crystal's change of volume at a fixed number of sites. An atom's listed neighbours are only its nearest, and may leave out bonds that are over about a tenth longer. The barrier is the saddle's energy over the lowest form's, which needn't lie beside it, and leaves out the defect's formation. The migration dipole is the saddle's less the mean over the lowest form's orientations, and a positive migration volume means that pressure raises the barrier. Under biaxial strain the crystal is a film on the named plane with a free face, and under uniaxial stress a bar along the named direction with free sides, both by linear elasticity. Slopes are for the printed orientation under each equivalent plane or direction. The series takes at each sign the one that lowers the energy most, as if the defect could turn, and does so for the form and the saddle separately, so it gives the easiest copy of this hop, which needn't be enough for long-range travel. The barrier's slopes hold only while a strain splits the lowest form's orientations by less than kT.", "notes": ["Another saddle on the path lay within 0.15 eV of this one, and could become the highest under strain.", "Another form lay within 0.15 eV of the lowest, and could fall below it under strain.", "This charge needn't be the stable one at a given Fermi level.", "Without strain, one such path runs only within one plane, or any equivalent one, and the search found none as low that spreads further.", "At some strains the program doubted the state or energy of the lowest form (replaced_spins)."], "host_crystal": {"space_group": "P6_3mc", "a_b_c_Å": {"r²SCAN": [3.107, 3.107, 4.979], "HSE06": [3.105, 3.105, 4.968], "PBEsol": [3.113, 3.113, 4.982]}, "volume_per_atom_Å3": {"r²SCAN": 10.41, "HSE06": 10.37, "PBEsol": 10.45}, "bulk_modulus_GPa": {"r²SCAN": 210, "HSE06": 212, "PBEsol": 200}, "elastic_constants_in_r²SCAN_GPa": {"C11": 407, "C12": 137, "C13": 105, "C33": 383, "C44": 123, "C66": 135}, "band_gap_eV": {"r²SCAN": 4.91, "HSE06": 5.62, "PBEsol": 4.11}, "gap_under_pressure_meV_per_GPa": {"r²SCAN": 42.1, "HSE06": 43.7, "PBEsol": 41.2}}, "lowest_form": {"charge": 0, "net_spin_μB": 0, "structure_in_r²SCAN": {"point_group_within_0.1_Å": "m", "in_words": "One Si has 1 N at 1.66 Å and 2 Al at 2.21 to 2.24 Å, and lies 0.49 Å from a site of N, which in the perfect crystal has 4 neighbours at a mean 1.89 Å. One N lies between the sites, with 1 Si at 1.66 Å, 2 Al at 1.82 Å and 1 Al at 1.99 Å. The host's other largest moves are Al by 0.66 Å, Al by 0.50 Å, Al by 0.39 Å and Al by 0.39 Å.", "nearest_atoms_Å": ["N 0.00 0.50 0.66", "Si 0.00 -0.50 -0.66", "Al 1.75 0.98 0.52", "Al -1.75 0.98 0.53", "Al 0.00 -0.07 2.56", "Al 0.00 -2.43 0.41", "Al 0.00 -0.09 -2.86"]}, "Bader_charges_and_volumes_in_r²SCAN": "Si -0.05 e and 17.2 Å³; N -2.51 e and 14.3 Å³; the perfect host's Al +2.50 e and 3.7 Å³; the perfect host's N -2.50 e and 17.1 Å³", "elastic_dipole_eV": {"r²SCAN": [24.9, 35.5, 28.4, 0.9, 0.0, 0.0], "HSE06": [24.5, 35.3, 28.2, 0.9, 0.0, 0.0], "PBEsol": [23.1, 32.6, 26.5, 0.6, 0.0, 0.0]}, "relaxation_volume_Å3": {"r²SCAN": 22.6, "HSE06": 22.1, "PBEsol": 21.8}}, "saddle": {"charge": 0, "net_spin_μB": 0, "structure_in_r²SCAN": {"point_group_within_0.1_Å": "1", "in_words": "One Si has 1 N at 1.66 Å and 3 Al at 2.19 to 2.38 Å, and lies 0.82 Å from a site of N, which in the perfect crystal has 4 neighbours at a mean 1.89 Å. One N lies between the sites, with 1 Si at 1.66 Å and 2 Al at 1.80 to 1.82 Å. The host's other largest moves are Al by 0.60 Å, Al by 0.51 Å, Al by 0.49 Å and N by 0.32 Å.", "nearest_atoms_Å": ["N 0.25 0.77 0.17", "Si -0.25 -0.77 -0.17", "Al 1.95 0.80 0.78", "Al -1.39 1.02 0.92", "Al 0.34 -2.54 0.98", "Al 0.24 -0.35 -2.35", "N -1.38 2.68 0.14"]}, "Bader_charges_and_volumes_in_r²SCAN": "Si -0.05 e and 16.4 Å³; N -2.45 e and 14.8 Å³", "elastic_dipole_eV": {"r²SCAN": [17.2, 34.1, 30.0, 0.3, -1.0, -2.9], "HSE06": [17.3, 33.2, 29.7, 0.6, -0.8, -2.8], "PBEsol": [17.1, 29.8, 27.5, 0.5, -1.0, -2.8]}, "relaxation_volume_Å3": {"r²SCAN": 20.8, "HSE06": 20.4, "PBEsol": 20.0}}, "hop": {"largest_moves_between_its_ends": "Si by (1.1, 0.4, 0.0) Å and N by (0.1, 0.5, 0.6) Å", "barrier_eV": {"r²SCAN": 0.66, "HSE06": 0.62, "PBEsol": 0.53}, "migration_dipole_eV": {"r²SCAN": [-13.0, 3.9, 1.6, 0.3, -1.0, -2.9], "HSE06": [-12.6, 3.3, 1.5, 0.6, -0.8, -2.8], "PBEsol": [-10.7, 2.0, 1.0, 0.5, -1.0, -2.8]}, "migration_volume_Å3": {"r²SCAN": -1.7, "HSE06": -1.8, "PBEsol": -1.9}, "slopes_of_the_barrier": {"meV_per_%_of_biaxial_strain": {"(0 0 1)": {"r²SCAN": 100, "HSE06": 102, "PBEsol": 93}}, "meV_per_%_of_strain_under_uniaxial_stress": {"[1 0 0]": {"r²SCAN": 145, "HSE06": 139, "PBEsol": 115}, "[1 1 0]": {"r²SCAN": 13, "HSE06": 17, "PBEsol": 23}, "[0 1 0]": {"r²SCAN": -51, "HSE06": -47, "PBEsol": -41}}}, "classical_rates_with_an_assumed_prefactor_of_1e13_per_s": {"at_400_°C": {"log10_of_hops_per_s": {"r²SCAN": 8.0, "HSE06": 8.3, "PBEsol": 9.0}, "factor_at_1_GPa_of_pressure": {"r²SCAN": 1.2, "HSE06": 1.2, "PBEsol": 1.2}, "range_of_the_methods_in_decades": 1.0}, "at_1000_°C": {"log10_of_hops_per_s": {"r²SCAN": 10.4, "HSE06": 10.5, "PBEsol": 10.9}, "factor_at_1_GPa_of_pressure": {"r²SCAN": 1.1, "HSE06": 1.1, "PBEsol": 1.1}, "range_of_the_methods_in_decades": 0.5}}}, "agreement_of_the_methods": "Each of the defect's volumes and slopes has 3 methods. Of the 7 that aren't close to zero, they agree on every sign, and their range is a median 9% of the largest size.", "series_in_r²SCAN": {"hydrostatic_pressure": {"volume_change_%": [-1.5, 0.0, 1.5], "pressure_GPa": [3.24, 0.0, -3.05], "lowest_form": {"change_in_formation_energy_meV": [447, 0, -438], "mean_distance_from_Si_to_its_1_nearest_N_Å": [1.653, 1.655, 1.658]}, "saddle": {"change_in_formation_energy_meV": [412, 0, -405], "mean_distance_from_Si_to_its_1_nearest_N_Å": [1.653, 1.657, 1.661]}, "barrier_eV": [0.629, 0.663, 0.696]}, "biaxial_strain_on_(0 0 1)": {"strain_%": [-2.0, -1.0, 0.0, 1.0, 2.0], "stress_GPa": [-10.58, -5.08, 0.0, 4.68, 8.97], "volume_change_per_unit_strain": 1.45, "lowest_form": {"change_in_formation_energy_meV": [870, 442, 0, -452, -914], "mean_distance_from_Si_to_its_1_nearest_N_Å": [1.65, 1.652, 1.655, 1.658, 1.662]}, "saddle": {"change_in_formation_energy_meV": [682, 344, 0, -351, -718], "mean_distance_from_Si_to_its_1_nearest_N_Å": [1.646, 1.651, 1.657, 1.664, 1.668]}, "barrier_eV": [0.476, 0.566, 0.663, 0.765, 0.859]}, "uniaxial_stress_along_[1 0 0]_unless_another_is_named": {"strain_%": [-1.0, 0.0, 1.0], "stress_GPa": [-3.56, 0.0, 3.39], "volume_change_per_unit_strain": 0.52, "lowest_form": {"direction": ["[1 0 0]", null, "[1 1 0]"], "change_in_formation_energy_meV": [85, 0, -200], "mean_distance_from_Si_to_its_1_nearest_N_Å": [1.652, 1.655, 1.656]}, "saddle": {"direction": ["[1 0 0]", null, "[0 1 0]"], "change_in_formation_energy_meV": [17, 0, -213], "mean_distance_from_Si_to_its_1_nearest_N_Å": [1.646, 1.657, 1.656]}, "barrier_eV": [0.596, 0.663, 0.65]}}, "run_times": ["r²SCAN relaxation and search for lower states of the perfect supercell, in the DFT code (160 atoms): 79 s on 8 vCPUs (AMD EPYC).", "r²SCAN relaxation and search for lower states, in the DFT code (161 atoms): 558 s on 8 vCPUs (AMD EPYC).", "r²SCAN relaxations and searches for lower states under strain of the perfect supercell, in the DFT code, 5 runs (160 atoms): 119 to 241 s each on 8 vCPUs (AMD EPYC).", "r²SCAN relaxations and searches for lower states under strain, in the DFT code (161 atoms): 5,376 s on 8 vCPUs (Intel Xeon).", "r²SCAN saddle search and search for lower states, in the DFT code (161 atoms): 496 s on 8 vCPUs (AMD EPYC).", "r²SCAN saddle searches and searches for lower states under strain, in the DFT code (161 atoms): 1,571 s on 8 vCPUs (AMD EPYC).", "HSE06 relaxation and search for lower states of the perfect supercell, in the DFT code (160 atoms): 27 s on one H200.", "HSE06 relaxation and search for lower states, in the DFT code (161 atoms): 25 s on one H200.", "HSE06 saddle search and search for lower states, in the DFT code (161 atoms): 25 s on one H200.", "PBEsol relaxation and search for lower states of the perfect supercell, in the DFT code (160 atoms): 36 s on 8 vCPUs (AMD EPYC).", "PBEsol relaxation and search for lower states, in the DFT code (161 atoms): 165 s on 8 vCPUs (Intel Xeon).", "PBEsol saddle search and search for lower states, in the DFT code (161 atoms): 118 s on 8 vCPUs (AMD EPYC)."]}